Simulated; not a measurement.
{"step": "Ge–H + H on an anion → bare Ge + H₂, in a cell of charge +1", "site": "a dangling bond on Ge, backed by two Si and one Ge", "place": "0.9 Å into the Si₀.₇₅Ge₀.₂₅ from interface 1, relaxed Si₀.₇₅Ge₀.₂₅(001) under SiO₂", "stack": "SiO₂ on relaxed Si₀.₇₅Ge₀.₂₅(001)", "series": ["H that takes the H off one passivated site (at H106, a dangling bond on Ge, backed by two Si and one Ge) in a stack of SiO₂ on relaxed Si₀.₇₅Ge₀.₂₅(001), by that H", "the step X–H + H on an anion → bare X + H₂, in a cell of charge +1 (X is the site's own atom), at the dangling bonds in a stack of SiO₂ on relaxed Si₀.₇₅Ge₀.₂₅(001)", "X–H + H on an anion → bare X + H₂, in a cell of charge +1 (X is the site's own atom), at the dangling bond that H106 leaves in a stack of SiO₂ on relaxed Si₀.₇₅Ge₀.₂₅(001), and in stacks of the same bonding, by the channel's share of Ge"], "model": "The clean cell has 212 atoms and is 11.0 × 11.0 Å in the plane. It repeats 18 Å of Si₀.₇₅Ge₀.₂₅ and 12 Å of amorphous SiO₂, with no vacuum. In the plane the Si₀.₇₅Ge₀.₂₅ has r²SCAN's lattice constant (a = 5.495 Å). The alloy is ordered, but its atoms that bond to the film's anions are all Si, and those that bear H are Ge. Its band edges are those of a 16-atom cell of another order, which in r²SCAN lay within 0.06 eV (about 10% of the gap) of the mean of six random 64-atom ones. The film is one small, fully bonded network of about 2.3 g/cm³, which stands in for the glass. The channel's atoms with one, two and three bonds to O number 5, 2 and 1 at interface 1, and 4, 3 and 2 at interface 2. The cell has the bonds of a model of SiO₂ on relaxed Si₀.₅Ge₀.₅(001). That is one of 48 networks that were annealed by switching bonds under a model of springs, with four H atoms on chosen sorts of site. The learned potential PET-MAD relaxed the lowest, and r²SCAN chose among eight for a low energy, a clean gap, a small field in the channel and a usual density. The cell was aged until 47 anneals and pushes with PET-MAD proposed nothing that r²SCAN put 0.01 eV lower. r²SCAN then relaxed its atoms and its period. A real interface has many local structures, and this is only one. The alloy's order has two planes of pure Si and two of half Ge in turn, which a trend with depth will follow.", "method": "Plane-wave PAW DFT in our DFT code, with waves that fade out about a cutoff of 510 eV and end at 561, the one k-point (¼, ¼, ¼) and 0.01 eV of Gaussian smearing. A model of springs sketched routes for this step, with its possible partners and the sides from which they meet. A learned potential followed those, and proposed 4 routes. The meta-GGA r²SCAN took a single point at each one's top, and relaxed the ends of each, with all atoms free in a fixed lattice. It ran a climbing-image nudged elastic band of five inner images on 3 of them, and the one with about the lowest top is given, with a preference for the named bonds and for low ends. The screened hybrid HSE06 then relaxed that route's ends and band again. The values in the double range-separated hybrid HISS are single points on HSE06's structures. A charge's periodic images are removed by this study's own solution of Komsa and Pasquarello's model for layered dielectrics. A band edge is the bulk's in the same functional, lined up by the potential in its layer. Every functional's start, top and end were solved with a search for lower electronic states. This is one step at one site of one model, and another mechanism can be lower. The energies have no vibrations, tunnelling or temperature.", "known_errors": "Against 10 measured activation energies of H₂'s reaction with dangling bonds and of the H's loss, with zero-point terms, HSE06 was 0.35 eV off on average (16% of their size). That missed our marks, but beat predicting no change between like cases. The others' mean misses were: HISS 0.36 eV (17%), r²SCAN 0.39 eV (18%). At the Si and Ge of a channel, its barriers counted from H₂ in the gas were on average 0.33 eV too low (21%), and its energies to free an H atom 0.48 eV too high (18%). Some of the measured barriers count from H₂ dissolved in the oxide, which could move that first error by 0.1 eV (6%) either way. Those are all in Si, SiGe, SiC or SiO₂, and no other material's, passivant's or step's energy was checked. In 162 cases drawn at random, a wider search from another seed found a top over 0.1 eV lower in r²SCAN for 11, by up to 1.05 eV (65% of its barrier). In 124 cases, VASP's r²SCAN barrier on the same structures differed by 0.01 eV on average (0.9%). A site alone was relaxed once from the clean stack's structure, with no search for lower forms. ", "notes": ["In r²SCAN another route's start, with the reactants placed otherwise, lies 0.52 eV under this one's, so the barrier from there is that much higher."], "conventions": "The reaction energy is the end's less the start's. Each is this route's own local minimum, with the reactants or the products side by side, and their lowest form can lie well under it. Atoms keep their numbers in the clean stack, but for added ones and the site's own H, which follow those, and z runs across the layers. Each near atom is given in one periodic image, so a bond may cross the cell's edge. An IAO charge is an atom's charge in our DFT code's intrinsic atomic orbitals. This thin cell's gap is wider than the bulk's, so it can hold a carrier on atoms that it would leave in a thick layer.", "bonds_in_HSE06": {"broken": ["Ge102–H213", "O158–H214"], "formed": ["H213–H214"]}, "barrier_eV": {"HSE06": 0.32, "HISS": 0.4, "r²SCAN": 0.23}, "reverse_barrier_eV": {"HSE06": 0.44, "HISS": 0.47, "r²SCAN": 0.46}, "reaction_energy_eV": {"HSE06": -0.12, "HISS": -0.07, "r²SCAN": -0.23}, "eV over the neutral dangling bond alone, H₂ in the gas and a hole at the valence edge of Si₀.₇₅Ge₀.₂₅": {"start": {"HSE06": 0.3, "HISS": 0.09, "r²SCAN": 0.64}, "top": {"HSE06": 0.61, "HISS": 0.49, "r²SCAN": 0.87}, "end": {"HSE06": 0.18, "HISS": 0.02, "r²SCAN": 0.41}}, "agreement_of_the_functionals": {"spread_of_the_barrier": "0.17 eV, or 53% of HSE06's barrier", "all_give_the_reaction_energy_one_sign": true}, "paths": {"HSE06": {"distance_along_it_angstrom": [0.0, 0.38, 0.8, 1.14, 1.58, 1.96, 2.35], "uncorrected_energy_eV": [0.0, 0.03, 0.34, 0.18, 0.01, -0.06, -0.08], "lengths_angstrom": {"Ge102–H213": [1.57, 1.58, 1.72, 1.88, 2.0, 2.07, 2.11], "O158–H214": [0.99, 1.01, 1.32, 1.66, 1.98, 2.22, 2.45], "H213–H214": [1.68, 1.48, 0.97, 0.81, 0.78, 0.77, 0.77]}}, "r²SCAN": {"distance_along_it_angstrom": [0.0, 0.37, 0.73, 1.1, 1.54, 1.91, 2.34], "uncorrected_energy_eV": [0.0, 0.04, 0.25, 0.09, -0.08, -0.15, -0.18], "lengths_angstrom": {"Ge102–H213": [1.57, 1.58, 1.71, 1.89, 2.03, 2.09, 2.18], "O158–H214": [1.0, 1.02, 1.31, 1.67, 1.99, 2.22, 2.49], "H213–H214": [1.67, 1.42, 0.98, 0.81, 0.78, 0.77, 0.77]}}}, "hydrogen's_vibrations_in_r²SCAN": {"moving_atoms_with_all_others_held": ["H213", "H214"], "harmonic_modes_per_cm": {"start": [499, 634, 656, 1148, 1897, 3007], "top": ["733i", 525, 1023, 1185, 1507, 1641], "end": [169, 266, 305, 419, 586, 4045]}, "zero_point_energy_to_add_eV": {"barrier": {"H": -0.122, "D": -0.086}, "reverse_barrier": {"H": 0.006, "D": 0.004}, "reaction_energy": {"H": -0.127, "D": -0.09}}}, "rates": {"about": "Estimates as (kT/h) exp(−barrier/kT), with any zero-point term above, and with no entropy or tunnelling. They are for atoms that already lie as at that end, so the supply of a reactant isn't in them. A barrier under 0.15 eV has none, nor has a path with no top between its ends, or an end that is held or that lies over a dip. The isotope ratio is from the harmonic partition functions of the modes above. An error of 0.1 eV is a factor of 18 at 125 °C, and of 6 at 400 °C.", "forward at 125 °C": {"log10_per_second": {"HSE06": 10.4, "HISS": 9.4}, "spread_in_decades": 1.0, "rate_over_that_with_D_for_every_moving_H": 3.3}, "forward at 400 °C": {"log10_per_second": {"HSE06": 11.7, "HISS": 11.1}, "spread_in_decades": 0.6, "rate_over_that_with_D_for_every_moving_H": 2.2}, "reverse at 125 °C": {"log10_per_second": {"HSE06": 7.3, "HISS": 6.9, "r²SCAN": 7.0}, "spread_in_decades": 0.4, "rate_over_that_with_D_for_every_moving_H": 2.0}, "reverse at 400 °C": {"log10_per_second": {"HSE06": 9.8, "HISS": 9.6, "r²SCAN": 9.7}, "spread_in_decades": 0.2, "rate_over_that_with_D_for_every_moving_H": 2.0}}, "electrons_in_HSE06": {"gap of Si₀.₇₅Ge₀.₂₅, eV": 1.01, "start": {"iao_charges": {"H213": -0.08, "H214": 0.41, "Ge102": -0.11, "O158": -0.75}}, "top": {"iao_charges": {"H213": -0.05, "H214": 0.27, "Ge102": 0.03, "O158": -0.84}}, "end": {"iao_charges": {"H213": 0.06, "H214": 0.09, "Ge102": 0.15, "O158": -0.94}, "localised orbitals over the valence edge of Si₀.₇₅Ge₀.₂₅": [{"eV": 0.82, "spin": "both", "filling": 0.0, "largest_shares": {"Ge102": 0.31, "H213": 0.07, "H214": 0.06, "O143": 0.05}}]}}, "ends_in_HSE06": {"start": [{"atom": "H213", "bonds_angstrom": {"Ge102": 1.569}}, {"atom": "H214", "bonds_angstrom": {"O158": 0.99}}, {"atom": "Ge102", "bonds_angstrom": {"H213": 1.569, "Si94": 2.396, "Si105": 2.402, "Ge91": 2.47}, "bond_angles_degrees": [102.6, 107.3, 108.0, 109.1, 109.7, 118.9]}, {"atom": "O158", "bonds_angstrom": {"H214": 0.99, "Si133": 1.71, "Si113": 1.741}, "bond_angles_degrees": [112.9, 119.8, 124.7]}], "end": [{"atom": "H213", "bonds_angstrom": {"H214": 0.771}}, {"atom": "H214", "bonds_angstrom": {"H213": 0.771}}, {"atom": "Ge102", "bonds_angstrom": {"Si94": 2.409, "Si105": 2.415, "Ge91": 2.459}, "bond_angles_degrees": [112.3, 112.6, 125.1]}, {"atom": "O158", "bonds_angstrom": {"Si133": 1.613, "Si113": 1.624}, "bond_angles_degrees": [124.9]}]}, "near_atoms_in_HSE06_angstrom": {"start": {"H214": [0.16, 0.27, 0.32], "H213": [-0.43, -0.91, -0.74], "O158": [0.71, 0.87, 0.87], "Ge102": [-1.5, 0.05, -1.36], "Si133": [2.34, 0.35, 0.99], "O155": [2.11, -1.19, 0.98], "Si113": [0.15, 2.48, 1.23], "Si105": [-2.51, 1.26, 0.45], "O209": [-1.42, 2.34, 1.01], "Ge91": [-0.12, 1.61, -2.7], "O189": [3.13, 0.92, -0.27], "O182": [0.94, 3.35, 0.15], "O150": [-3.15, 0.54, 1.75], "O188": [2.78, 0.86, 2.41], "O190": [0.61, 2.66, 2.74], "O195": [1.65, -3.43, 0.04], "Si99": [0.7, 3.55, -1.51], "Si90": [2.64, -1.31, -2.73], "O178": [-1.43, -3.43, 1.76], "Si97": [1.84, -3.31, -1.63], "Si94": [-2.91, -1.17, -2.87], "O212": [-2.79, -3.18, -0.53], "O143": [-3.67, 2.05, -0.32], "Ge89": [-0.1, -3.99, -2.83], "Si101": [-4.05, -2.58, -1.44], "Si86": [-1.5, -2.57, -4.15]}, "top, those over 0.1 Å from the start": {"H214": [0.0, 0.0, 0.0], "H213": [-0.36, -0.71, -0.55], "O158": [0.66, 0.85, 0.77], "Ge102": [-1.57, 0.2, -1.38], "Si133": [2.24, 0.37, 0.94]}, "end, those over 0.1 Å from the start": {"H214": [-0.24, -0.98, -0.38], "H213": [-0.53, -1.47, -0.89], "O158": [0.67, 0.96, 0.82], "Ge102": [-1.63, 0.24, -1.44], "Si133": [2.18, 0.4, 0.95], "O155": [2.03, -1.17, 0.92], "Si105": [-2.47, 1.34, 0.55], "O209": [-1.41, 2.45, 1.02], "O182": [0.92, 3.46, 0.18], "O150": [-3.13, 0.62, 1.82], "O143": [-3.6, 2.0, -0.38]}}, "other_routes_in_r²SCAN": ["Its top lies 0.04 eV over the given one's.", "Its top lies 0.12 eV over the given one's."], "run_times": ["r²SCAN relaxation in our DFT code (212 atoms): 55 s on 16 vCPUs (AMD EPYC).", "r²SCAN single point with a search for lower states in our DFT code, 5 runs (211 to 213 atoms): 92 to 304 s each on 16 vCPUs (AMD EPYC, Intel Xeon).", "sketches of the reaction's routes from a model of springs: 3 s on 2 vCPUs (Intel Xeon).", "searches for saddles and their ends with a learned potential, and not DFT (213 atoms): 23 s on one shared H100.", "r²SCAN single point in our DFT code, 4 runs (213 atoms): 42 to 76 s each on 16 vCPUs (AMD EPYC 9755, Intel Xeon 6975P-C).", "r²SCAN relaxation of a reaction's end in our DFT code, 9 runs (211 to 213 atoms): 62 to 188 s each on 16 vCPUs (AMD EPYC, Intel Xeon).", "r²SCAN elastic band in our DFT code, 3 runs (213 atoms): 530 to 1,130 s each on 16 vCPUs (AMD EPYC, Intel Xeon).", "HSE06 relaxation in our DFT code (212 atoms): 258 s on 16 vCPUs (AMD EPYC).", "HSE06 single point with a search for lower states in our DFT code (212 atoms): 30 s on one H200.", "HSE06 relaxation of a reaction's end in our DFT code, 2 runs (213 atoms): 194 to 356 s each on 16 vCPUs (AMD EPYC, Intel Xeon).", "HSE06 elastic band in our DFT code (213 atoms): 2,336 s on 32 vCPUs (Intel Xeon).", "HSE06 single point with a search for lower states in our DFT code, 4 runs (211 to 213 atoms): 30 to 39 s each on one H100.", "HSE06 relaxation of a reaction's end in our DFT code (211 atoms): 19 s on one H100.", "HISS single point with a search for lower states in our DFT code, 4 runs (211 to 213 atoms): 45 to 50 s each on one H100.", "HISS single point with a search for lower states in our DFT code (212 atoms): 56 s on one H200.", "r²SCAN displacements of hydrogen in our DFT code, 3 runs (213 atoms): 212 to 550 s each on 16 vCPUs (AMD EPYC, AMD EPYC 9755)."]}